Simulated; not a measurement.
{"formula": "Mo3Fe8Ru", "space_group": "P3m1", "property": "Bader charges", "method": {"name": "r²SCAN, with Bader's analysis of the density", "program": "our DFT code", "known_error": "In our tests on over 100 crystals, our DFT code's and VASP's mean charges of an element differed by 0.01 e in the median, and by about 0.3 e at most, in perchlorates, where our DFT code's match a calculation with all the electrons."}, "notes": ["Sites are numbered by element in the order of the structure's list, and are given only where an element's atoms differ by 0.05 e or more.", "A Bader charge is not an oxidation state: in a salt it's usually smaller, and in an alloy it also counts how the atoms share the space.", "Our own script averages the atoms' charges, and gives any maximum of the density on a bond between two like atoms of a non-metal or metalloid to those atoms.", "Electrons between the atoms, as in an electride, count as an atom's unless the density has a maximum there.", "The remaining notes are on the crystal's structure and ground state.", "r²SCAN puts the magnetic metals Cr, Fe and Co too low in energy beside many of their compounds, so one that has been made can seem unstable, most of all where that element is among its competing phases.", "r²SCAN can give a metal moments that are too large, or that the real one lacks, and can choose the wrong order."], "caution": "The crystal's structure or ground state is in some doubt; see the notes after the results.", "values": {"mean_charges_e": {"Mo": 0.4, "Fe": -0.09, "Ru": -0.52}, "charges_of_unlike_sites_e": {"Mo1": 0.49, "Mo2": 0.33, "Mo3": 0.38, "Fe1": -0.15, "Fe2": -0.06, "Fe3": -0.1, "Fe4": -0.06}, "mean_basin_volumes_Å3": {"Mo": 15.4, "Fe": 11.4, "Ru": 17.1}}, "structure": {"cell": {"a": 4.796, "c": 7.771}, "sites": [["Mo", "1a", 0, 0, 0], ["Mo", "1a", 0, 0, 0.3731], ["Mo", "1b", "1/3", "2/3", 0.4987], ["Fe", "1c", "2/3", "1/3", 0.4358], ["Fe", "1c", "2/3", "1/3", 0.9362], ["Fe", "3d", 0.4968, 0.5032, 0.1846], ["Fe", "3d", 0.8363, 0.1637, 0.6883], ["Ru", "1b", "1/3", "2/3", 0.8774]], "relaxed_in": "r²SCAN", "starting_structure": "a calculated one from the Alexandria database"}, "ground_state": {"method": "r²SCAN", "program": "our DFT code", "energy_above_hull_meV_per_atom": 155, "magnetic_order": "ferromagnetic"}, "notes_on_the_results": {"notes": ["The remaining notes are on the crystal's structure and ground state.", "The ground state leaves out spin–orbit coupling, which is strong on Ru, and can change or remove the moments, and with them the order and any gap."]}, "run_times": {"this_property": ["Our DFT code, r²SCAN single point with Bader charges (12 atoms, 864 k-points, spin-polarised): 99 s on 16 vCPUs (Intel Xeon)."]}}